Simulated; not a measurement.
{"formula": "AlN", "space_group": "F-43m", "property": "Pockels effect", "method": {"name": "r²SCAN perturbation theory for χ⁽²⁾, the Raman tensors, the Born charges and the vibrations at Γ, in a clamped cell at 0 K and at low optical frequency", "program": "The DFT code for χ⁽²⁾, the Raman tensors and the refractive indices, 0.2.0 for the vibrations, the Born charges and the clamped permittivity, and 0.2.0 for the crystal's structure, with our own scripts for combining those by Veithen, Gonze and Ghosez's formula", "known_error": "In our tests on ten bulk crystals with gaps over 1.5 eV in r²SCAN, a main entry was typically 16% from the measured one and 0.6 to 1.3 times it, but three or four times off against films of AlN and GaN, and other entries were rougher."}, "notes": ["r is in Voigt's notation, with x, y and z along a, b and c. Symmetry gives the entries that aren't listed, and all change sign in the inverted crystal.", "Each largest value is over all polarisations of the light and directions of the field. The field's sense, which isn't given, is the one that makes r positive, and its parts' signs follow that.", "A field E changes the refractive index n by −n³rE/2.", "A direction in square brackets is a lattice vector's.", "The remaining notes are on the crystal's structure and ground state.", "The gap in r²SCAN is typically 20 to 30% too narrow, by our tests."], "caution": "The crystal's structure or ground state is in some doubt; see the notes after the results.", "structure": {"cell": {"a": 4.37}, "sites": [["Al", "4a", 0, 0, 0], ["N", "4c", 0.25, 0.25, 0.25]], "relaxed_in": "r²SCAN", "starting_structure": "a calculated one from the Materials Cloud three-dimensional crystals database, as copied in the data set Massive Atomic Diversity"}, "values": {"largest_r_pm_per_V": 0.9, "largest_n3r_pm_per_V": 8.03, "largest_n3r_over_the_permittivity_along_the_field_pm_per_V": 1.0, "of_the_largest_r": {"light_polarised": "along [111]", "field": "along [111]", "electrons_part_pm_per_V": 0.02, "ions_part_pm_per_V": 0.89, "clamped_permittivity_along_the_field": 8.02, "vibrations_that_give_most": [{"frequency_cm-1": 664, "part_pm_per_V": 0.89, "kinetic_energy": "66% on N and 34% on Al"}]}, "r_pm_per_V": {"r41": 0.78}, "electrons_parts_pm_per_V": {"r41": 0.01}, "ions_parts_pm_per_V": {"r41": 0.77}, "refractive_index": 2.072}, "measured": ["Measured on AlN (phase not stated): refractive index 2.2 (visible light).", "Measured on AlN (phase not stated): refractive index 2.2 (single crystal, approximate, nearly constant over 400-600 nm).", "Measured on AlN (wurtzite, P63mc): refractive index 2.2 (300 K)."], "ground_state": {"method": "r²SCAN", "program": "dft", "energy_above_hull_meV_per_atom": 24, "magnetic_order": "none"}, "notes_on_the_results": {"notes": ["The electrons' response keeps r²SCAN's own gap, which is about 4.5 eV on its k-mesh, though a mesh can miss the band edges. The cell is clamped, as above its acoustic resonances, so the part that a piezoelectric strain adds is left out.", "The product n³r is largest for about the same light and field as r.", "The ratio of n³r to the clamped permittivity along the field is largest for about the same light and field as r.", "The structure was relaxed with older ones. The vibrations and the Born charges have the older ones too.", "The remaining notes are on the crystal's structure and ground state.", "The crystal lies 24 meV per atom above another structure of this formula, a measured one (COD 9008860) in space group P6_3mc."]}, "run_times": {"this_property": ["r²SCAN DFPT Γ-point phonons, permittivity and Born charges with their ground state (2 atoms, 432 k-points, 576-point k-mesh for the field's response in a reduced basis): 17 s on 4 vCPUs (Intel Xeon).", "r²SCAN DFPT Raman tensors and χ⁽²⁾ with their ground state (2 atoms, 5×5×5 k-mesh, further k-points of its own for the field's response): 7 s on 16 vCPUs (Intel Xeon).", "Together these used 3.0 vCPU-minutes."]}}